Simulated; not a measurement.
{"material": "amorphous Al₃₇In₃₆Zn₂₇ oxide", "family": "amorphous oxide semiconductors", "design": {"base": "In", "second": "Zn", "second_percent": 27, "third": "Al", "third_percent": 37, "fourth": null, "fourth_percent": 0}, "nominal_atomic_percent": {"Al": 15.64, "In": 15.22, "O": 57.72, "Zn": 11.42}, "method": "One cell of this glass, which learned potentials quenched from the melt and DFT then relaxed. One cell's values scatter about the glass's. Springs kept the hot anions from pairing. So fast a quench leaves more disorder than a real glass has, and the composition may really crystallise or unmix. VASP then calculated the cells in r²SCAN+rVV10 at one k-point, without spin. A cell counts as relaxed if no force is over 0.15 eV/Å. A learned potential proposes how the ions follow a strain or a field, and directions in which it slides are pinned. That can leave one cell's modulus a fifth too high. The moduli are Voigt's averages, an upper bound. Neighbours are counted within 1.32 times the cation's usual distance to its three nearest anions, and their means are over the cations. The mean bond length averages each kind of bond's median. The formation energy is from the elements' crystals and molecules, whose runs had their own cutoff and k-meshes, with no correction. The electrons' responses are plain r²SCAN's. The spectrum is of independent electrons on a finer mesh, with the empty bands raised by HSE06's shift. Tauc's line is fitted where α is 30,000 to 200,000 per cm, and no gap is given where it ends well below the cells' lowest transitions. The index is at 633 nm, from ε∞ in a finite field, with that spectrum's dispersion.", "check_against_measurements": {"summary": "Against measurements on dense films and bulk glasses of oxides and oxynitrides, this method's mean error, and its root-mean-square error in a change, were: density 1% low and 5% (45 cases); Young's modulus 18% low and 21% (29 cases); index 1% high and 3% (34 cases); dielectric constant κ 3% low and 37% (76 cases); Tauc gap 13% low and 23% (31 cases, and 1 with no value). Over amorphous materials of all sorts, they were 1% high and 2% for 50 bond lengths, and 1% high and 13% for 53 coordination numbers. No formation energy or thermal conductivity was compared.", "properties": {"density": {"bar": "met", "least_change_taken_as_resolved": "12%"}, "Young's modulus": {"bar": "missed, with an error in a change of 21% (23% among films), against a bar of 11% and 64% for predicting no change", "least_change_taken_as_resolved": "26%"}, "refractive index": {"bar": "missed, with an error in a change of 4.1% among films, against a bar of 3.5% and 19% for predicting no change", "least_change_taken_as_resolved": "7%"}, "dielectric constant κ": {"bar": "missed, with an error in a change of 37% (45% among films), against a bar of 15% and 90% for predicting no change", "least_change_taken_as_resolved": "57%"}, "mean bond length": {"bar": "missed, with an error in a change of 2.7% among films, against a bar of 2% and 22% for predicting no change", "least_change_taken_as_resolved": "4%"}, "mean coordination number": {"bar": "missed, with an error in a change of 13% (15% among films), against a bar of 10% and 69% for predicting no change", "least_change_taken_as_resolved": "17%"}}}, "atoms_in_the_cell": {"Al": 16, "In": 14, "O": 56, "Zn": 11}, "density_g_per_cm3": 5.006, "youngs_modulus_gpa": 107.842, "mean_coordination": 4.707, "mean_bond_length_angstrom": 1.973, "formation_energy_ev_per_atom": -2.3, "static_dielectric_constant": 12.357, "refractive_index": 1.889, "bulk_modulus_gpa": 108.374, "shear_modulus_gpa": 40.416, "electronic_dielectric_constant": 3.438, "hse06_gap_between_levels_at_gamma_ev": 2.778, "failures": [], "structure_from_the_learned_potential": {"cubic_cell_side_angstrom": 10.68, "positions_angstrom": {"Al": [[7.175, 3.52, 5.718], [8.172, 0.329, 5.511], [0.018, 5.148, 3.08], [2.737, 5.768, 6.615], [1.597, 2.039, 2.27], [5.583, 8.803, 5.389], [1.052, 7.805, 1.436], [4.198, 3.419, 7.582], [10.614, 0.98, 0.056], [5.26, 8.885, 8.484], [3.04, 1.569, 10.199], [8.85, 9.022, 0.47], [0.542, 8.301, 6.254], [3.117, 10.191, 6.369], [3.165, 10.171, 1.614], [7.082, 9.872, 3.186]], "In": [[0.318, 3.989, 0.377], [5.379, 7.62, 2.114], [3.581, 6.129, 9.81], [5.49, 3.456, 10.348], [7.118, 6.414, 10.013], [7.655, 5.08, 2.693], [1.886, 9.337, 9.153], [0.154, 0.079, 3.831], [10.426, 0.529, 7.487], [6.039, 0.071, 0.509], [8.338, 8.144, 7.682], [4.971, 2.213, 2.619], [8.809, 3.914, 8.511], [2.472, 7.776, 4.03]], "O": [[2.858, 10.512, 10.593], [9.58, 7.538, 6.128], [9.891, 1.081, 5.495], [1.744, 7.544, 10.496], [1.185, 6.436, 2.547], [3.895, 3.612, 3.711], [0.361, 8.319, 8.103], [8.613, 10.132, 7.089], [7.426, 1.923, 5.09], [7.45, 4.35, 10.048], [1.205, 1.945, 4.075], [9.286, 10.514, 10.368], [6.724, 4.771, 4.55], [7.44, 9.303, 1.501], [3.985, 4.832, 0.626], [1.339, 3.899, 2.262], [10.091, 8.387, 1.552], [3.722, 2.304, 8.802], [4.487, 1.83, 0.578], [4.681, 9.349, 1.372], [6.544, 3.461, 1.837], [0.51, 8.808, 4.421], [1.649, 2.262, 0.361], [6.45, 10.342, 5.373], [6.074, 8.242, 7.01], [0.874, 0.553, 9.19], [9.705, 2.482, 10.56], [0.287, 0.809, 1.864], [0.178, 4.593, 4.754], [9.514, 4.389, 1.922], [6.916, 1.741, 10.287], [8.695, 4.128, 6.398], [7.585, 6.135, 7.939], [8.924, 1.925, 7.985], [4.377, 6.189, 6.065], [2.138, 8.929, 2.267], [3.664, 9.479, 7.951], [1.365, 10.012, 6.515], [6.336, 10.017, 9.219], [3.965, 6.493, 3.186], [3.06, 0.988, 2.535], [3.833, 9.069, 5.17], [6.311, 8.344, 3.838], [4.864, 4.747, 8.63], [2.297, 6.083, 8.264], [8.522, 7.921, 9.803], [8.678, 10.011, 3.981], [2.888, 3.986, 6.495], [1.711, 6.97, 5.81], [6.77, 6.395, 1.367], [5.695, 3.138, 6.65], [5.19, 7.443, 9.545], [6.215, 0.607, 2.65], [10.383, 5.03, 9.402], [9.2, 6.267, 3.618], [3.662, 1.121, 5.941]], "Zn": [[7.892, 0.625, 9.001], [10.343, 2.878, 5.135], [9.421, 5.729, 5.569], [5.543, 1.337, 5.736], [5.796, 6.068, 7.314], [9.506, 8.13, 3.556], [8.069, 2.839, 0.769], [4.835, 5.156, 4.51], [0.547, 6.641, 8.977], [3.021, 4.932, 2.298], [2.73, 2.636, 5.061]]}}, "structure_relaxed_by_dft": {"cubic_cell_side_angstrom": 10.662, "positions_angstrom": {"Al": [[7.17, 3.519, 5.713], [8.161, 0.326, 5.495], [0.028, 5.131, 3.086], [2.714, 5.75, 6.608], [1.594, 2.044, 2.263], [5.575, 8.776, 5.371], [1.04, 7.795, 1.44], [4.187, 3.396, 7.571], [10.595, 0.985, 0.045], [5.251, 8.867, 8.465], [3.033, 1.567, 10.175], [8.832, 9.008, 0.472], [0.537, 8.29, 6.24], [3.113, 10.182, 6.352], [3.155, 10.157, 1.617], [7.062, 9.853, 3.184]], "In": [[0.316, 3.996, 0.379], [5.366, 7.599, 2.09], [3.565, 6.124, 9.797], [5.503, 3.466, 10.353], [7.12, 6.401, 9.999], [7.644, 5.069, 2.698], [1.885, 9.324, 9.138], [0.152, 0.079, 3.812], [10.412, 0.523, 7.468], [6.031, 0.077, 0.501], [8.311, 8.13, 7.662], [4.963, 2.211, 2.622], [8.796, 3.889, 8.506], [2.468, 7.762, 4.026]], "O": [[2.852, 10.495, 10.578], [9.555, 7.536, 6.107], [9.872, 1.074, 5.478], [1.734, 7.53, 10.482], [1.179, 6.426, 2.549], [3.887, 3.604, 3.709], [0.358, 8.322, 8.084], [8.599, 10.11, 7.066], [7.414, 1.923, 5.071], [7.45, 4.345, 10.045], [1.187, 1.947, 4.058], [9.267, 10.501, 10.355], [6.717, 4.776, 4.556], [7.418, 9.284, 1.495], [3.999, 4.85, 0.642], [1.338, 3.898, 2.259], [10.063, 8.368, 1.554], [3.698, 2.243, 8.747], [4.475, 1.848, 0.572], [4.67, 9.339, 1.374], [6.534, 3.456, 1.851], [0.508, 8.796, 4.416], [1.65, 2.273, 0.357], [6.444, 10.316, 5.336], [6.068, 8.225, 6.993], [0.874, 0.555, 9.174], [9.693, 2.493, 10.518], [0.286, 0.811, 1.845], [0.216, 4.588, 4.76], [9.497, 4.35, 1.936], [6.913, 1.746, 10.27], [8.709, 4.103, 6.376], [7.579, 6.113, 7.921], [8.91, 1.915, 7.952], [4.358, 6.175, 6.07], [2.13, 8.917, 2.266], [3.659, 9.463, 7.929], [1.363, 10.001, 6.498], [6.335, 9.994, 9.198], [3.96, 6.486, 3.188], [3.055, 0.997, 2.529], [3.828, 9.058, 5.154], [6.303, 8.313, 3.824], [4.839, 4.717, 8.634], [2.281, 6.082, 8.256], [8.522, 7.907, 9.781], [8.666, 9.99, 3.964], [2.867, 3.97, 6.499], [1.702, 6.958, 5.802], [6.779, 6.388, 1.369], [5.691, 3.142, 6.644], [5.187, 7.427, 9.529], [6.207, 0.611, 2.635], [10.362, 5.023, 9.384], [9.194, 6.239, 3.613], [3.662, 1.127, 5.918]], "Zn": [[7.876, 0.623, 8.972], [10.289, 2.884, 5.143], [9.427, 5.722, 5.572], [5.543, 1.336, 5.715], [5.782, 6.045, 7.314], [9.471, 8.107, 3.579], [8.073, 2.825, 0.794], [4.824, 5.148, 4.51], [0.518, 6.642, 8.958], [3.022, 4.927, 2.305], [2.698, 2.64, 5.053]]}}, "run_times": ["melt and quench on the learned potential PET-MAD-S 1.6 (with VASP's single points, to correct its pressure), 6 runs (97 to 102 atoms): 2,310 to 3,654 s each on 16 vCPUs (AMD EPYC).", "r²SCAN+rVV10 relaxation in VASP, 6 runs (97 to 102 atoms): 656 to 2,812 s each on 16 vCPUs (AMD EPYC).", "r²SCAN response to a field in VASP, 4 runs (97 atoms): 1,846 to 2,974 s each on 16 vCPUs (AMD EPYC).", "r²SCAN+rVV10 force constants in VASP, 4 runs (97 atoms): 1,176 to 1,329 s each on 16 vCPUs (AMD EPYC, Intel Xeon).", "r²SCAN+rVV10 elastic constants in VASP, 6 runs (97 to 102 atoms): 2,099 to 5,321 s each on 16 vCPUs (AMD EPYC, Intel Xeon).", "HSE06 levels in VASP, 4 runs (97 atoms): 213 to 468 s each on 16 vCPUs (AMD EPYC).", "r²SCAN optical spectrum in VASP, 4 runs (97 atoms): 892 to 2,431 s each on 16 vCPUs (AMD EPYC, Intel Xeon)."]}